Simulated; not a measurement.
{"formula": "NiPd2Pt6", "space_group": "C2/m", "property": "electric field gradients and quadrupole couplings", "method": {"name": "r²SCAN", "program": "our DFT code", "known_error": "These runs use our DFT code's usual PAW data, as the ground state did."}, "notes": ["The gradients are for atoms at rest. Vzz is the tensor's principal value of largest size. A coupling is the size of eQVzz/h, for the isotope's tabulated quadrupole moment Q (Stone, IAEA, INDC(NDS)-0833, 2021). A site's number counts its element's sites in the structure's order.", "Spin–orbit coupling is left out, which can move the gradients at and beside Pt. In our tests it moved some heavy elements' by next to nothing, and Bi's in Bi₂Se₃ by over half.", "The gradients are those of the magnetic state, whose order, uneven filling of the orbitals or slight distortion can give a site a gradient or an asymmetry that the structure's symmetry forbids. Where it makes a site's atoms differ, the largest is given. An NQR line leaves out the hyperfine field of that order, which would split it.", "The remaining notes are on the crystal's structure and ground state.", "r²SCAN can give a metal moments that are too large, or that the real one lacks, and can choose the wrong order."], "caution": "Some of these results are doubtful; see the notes after them.", "values": {"sites": {"Ni": {"Vzz_1e21_V_per_m2": 3.12, "asymmetry": 0.1, "isotope": "61Ni", "quadrupole_coupling_size_MHz": 12.2, "highest_NQR_line_MHz": 6.12}, "Pd": {"Vzz_1e21_V_per_m2": 1.17, "asymmetry": 0.78, "isotope": "105Pd", "quadrupole_coupling_size_MHz": 18.6, "highest_NQR_line_MHz": 5.1}, "Pt1": {"Vzz_1e21_V_per_m2": 0.25, "asymmetry": 0.84, "Vzz_axis": "at 35° to its shortest bond (to Ni)"}, "Pt2": {"Vzz_1e21_V_per_m2": -0.59, "asymmetry": 0.93, "Vzz_axis": "at 72° to its shortest bond (to Pt)"}, "Pt3": {"Vzz_1e21_V_per_m2": -1.98, "asymmetry": 0.47, "Vzz_axis": "along its bonds to Pd and Pt"}}}, "structure": {"cell": {"a": 8.756, "b": 3.887, "c": 8.259, "beta": 108.44}, "sites": [["Ni", "2a", 0, 0, 0], ["Pd", "4i", 0.3342, 0, 0.446], ["Pt", "4i", 0.0046, 0, 0.6766], ["Pt", "4i", 0.3271, 0, 0.1095], ["Pt", "4i", 0.3428, 0, 0.7849]], "relaxed_in": "r²SCAN", "starting_structure": "a calculated one from the Alexandria database"}, "ground_state": {"method": "r²SCAN", "program": "our DFT code", "energy_above_hull_meV_per_atom": 13, "magnetic_order": "ferromagnetic"}, "notes_on_the_results": {"notes": ["At Pt1, a coarser mesh of k-points changes the gradient by 14%.", "At Pt2, a coarser mesh of k-points changes the gradient by 6%.", "The gradient at Pd, Pt1, Pt2 and Pt3 is what is left of large parts that cancel. In our repeats of gradients over 0.3 × 10²¹ V/m² that passed our other checks, our DFT code's and VASP's sizes differed by over a quarter at 3 of 36 sites of Pd.", "The gradient at Ni is less sure than the known error says. In our repeats of gradients over 0.3 × 10²¹ V/m² that passed our other checks, our DFT code's and VASP's sizes differed by over a quarter at 17 of 48 sites of Ni, against 4% of the sites of most other elements.", "At Ni and Pd, a coarser mesh of k-points may change the gradient by up to a quarter, or by 0.04 × 10²¹ V/m² where it is small.", "We haven't compared a gradient at Pt1, Pt2 and Pt3 with measurement, so the known error doesn't cover it.", "Where the asymmetry is near 1, Vzz's sign and axis say little."]}, "run_times": {"this_property": ["Our DFT code, r²SCAN single point with electric field gradients (9 atoms, 3,456 k-points, spin-polarised): 2.5 min on 16 vCPUs (Intel Xeon).", "Our DFT code, r²SCAN single point with electric field gradients on a coarser k-mesh as a check (9 atoms, 1,512 k-points, spin-polarised): 77 s on 16 vCPUs (Intel Xeon).", "Together these used 60 vCPU-minutes."]}}